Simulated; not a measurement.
{"formula": "Ca3Pt2As4", "space_group": "C2/m", "property": "electric field gradients and quadrupole couplings", "method": {"name": "r²SCAN", "program": "dft", "known_error": "In our tests on 74 crystals, 83 quadrupole couplings of various elements lay typically 10% from the measured ones, and within 25% four times in five, though small ones can be far off."}, "notes": ["The gradients are for atoms at rest. Vzz is the tensor's principal value of largest size. A coupling is the size of eQVzz/h, for the isotope's tabulated quadrupole moment Q (Stone, IAEA, INDC(NDS)-0833, 2021). A site's number counts its element's sites in the structure's order.", "Spin–orbit coupling is left out, which can move the gradients at and beside Pt. In our tests it moved some heavy elements' by next to nothing, and Bi's in Bi₂Se₃ by over half."], "caution": "Some of these results are doubtful; see the notes after them.", "structure": {"cell": {"a": 11, "b": 4.389, "c": 8.221, "beta": 100.09}, "sites": [["Ca", "2a", 0, 0, 0], ["Ca", "4i", 0.3362, 0, 0.3353], ["Pt", "4i", 0.3947, 0, 0.7182], ["As", "4i", 0.0606, 0, 0.3848], ["As", "4i", 0.2693, 0, 0.9313]], "relaxed_in": "r²SCAN", "starting_structure": "a calculated one from the Alexandria database"}, "values": {"sites": {"Ca1": {"Vzz_1e21_V_per_m2": -1.18, "asymmetry": 0.72, "isotope": "43Ca", "quadrupole_coupling_size_MHz": 1.17, "highest_NQR_line_MHz": 0.236}, "Ca2": {"Vzz_1e21_V_per_m2": 1.24, "asymmetry": 0.97, "isotope": "43Ca", "quadrupole_coupling_size_MHz": 1.23, "highest_NQR_line_MHz": 0.236}, "Pt": {"Vzz_1e21_V_per_m2": null}, "As1": {"Vzz_1e21_V_per_m2": 16.1, "asymmetry": 0.25, "Vzz_axis": "towards a neighbouring As", "isotope": "75As", "quadrupole_coupling_size_MHz": 121, "highest_NQR_line_MHz": 61.3}, "As2": {"Vzz_1e21_V_per_m2": 22.8, "asymmetry": 0.45, "Vzz_axis": "along b", "isotope": "75As", "quadrupole_coupling_size_MHz": 171, "highest_NQR_line_MHz": 88.5}}}, "ground_state": {"method": "r²SCAN", "program": "dft", "energy_above_hull_meV_per_atom": 68, "magnetic_order": "none"}, "notes_on_the_results": {"notes": ["In 10²¹ V/m², Vzz comes out as +30.0 (asymmetry 0.17) at Pt. That isn't given as a value, since it's what is left of large parts that cancel, on which our codes have disagreed.", "By Löwdin's projections, As1's p orbital along the axis of Vzz holds 1.05 electrons, and the two across it 1.37 each on average; As2's p orbital along the axis of Vzz holds 0.96 electrons, and the two across it 1.36 each on average. These counts move charge from anions to cations, so they compare only between sites with like neighbours, and to about 0.03 electron. In our tests such counts followed large changes of a gradient, but not always those of about 10%.", "At Ca1 and Ca2, a coarser mesh of k-points may change the gradient by up to a quarter, or by 0.04 × 10²¹ V/m² where it is small.", "Where the asymmetry is near 1, Vzz's sign and axis say little."]}, "run_times": {"this_property": ["r²SCAN single point with electric field gradients, 2 runs (9 atoms): 18 s (1,080 k-points) and 35 s (2,430 k-points) on 16 vCPUs (AMD EPYC).", "r²SCAN single point (9 atoms, 480 k-points): 15 s on 16 vCPUs (AMD EPYC).", "Together these used 18 vCPU-minutes."]}}